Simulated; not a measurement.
{"formula": "SrCa2Sn3Te6", "space_group": "C2/m", "property": "spin–orbit splittings at the band edges", "method": {"name": "r²SCAN with spin–orbit coupling", "program": "dft", "known_error": "In our tests on 11 semiconductors with no atom heavier than tellurium, r²SCAN's split-off energies were typically 5% under the measured ones (in Carrier and Wei, arXiv:cond-mat/0403409), while its gaps are usually too narrow, and its spin splittings have had only one test against measurement (Sakano et al., arXiv:1205.3005)."}, "notes": ["The bands, and so the gap, were made self-consistent with spin–orbit coupling, with no atom moved.", "The crystal has an inversion, which with time reversal keeps every level twofold, so no band's spins are split.", "Coordinates of k are in the reciprocal axes of the conventional cell.", "The remaining notes are on the crystal's structure and ground state.", "The gap in r²SCAN+rVV10 is typically 20 to 30% too narrow, by our tests.", "With spin–orbit coupling a gap in r²SCAN+rVV10 is usually too narrow, so it needn't be nearer the real one than the gap without."], "structure": {"cell": {"a": 19.835, "b": 4.532, "c": 9.125, "beta": 103.71}, "sites": [["Sr", "2a", 0, 0, 0], ["Ca", "4i", 0.3321, 0, 0.6644], ["Sn", "2c", 0, 0, 0.5], ["Sn", "4i", 0.3328, 0, 0.168], ["Te", "4i", 0.1669, 0, 0.5839], ["Te", "4i", 0.1708, 0, 0.088], ["Te", "4i", 0.4974, 0, 0.7406]], "relaxed_in": "r²SCAN+rVV10", "starting_structure": "a calculated one from the Alexandria database"}, "values": {"r²SCAN_gap_without_the_coupling_eV": 1.38, "r²SCAN_gap_with_the_coupling_eV": 1.17, "valence_top_at": "zone-boundary point k = (1, 0, −0.5)", "conduction_bottom_at": "zone-boundary point k = (1, 0, −0.5)", "valence_spin_splitting_meV": 0, "valence_spin_splitting_coefficient_α_eV_Å": 0, "conduction_spin_splitting_meV": 0, "conduction_spin_splitting_coefficient_α_eV_Å": 0}, "ground_state": {"method": "r²SCAN+rVV10", "program": "dft", "energy_above_hull_meV_per_atom": 58, "magnetic_order": "none"}, "notes_on_the_results": {"notes": ["Without the coupling, the conduction edge at the zone-boundary point k = (1, 0, −0.5) has three levels within 262 meV. With it, the second pair of levels there lies 377 meV higher than the first, and the third 539 meV higher. The closest fit to one threefold level has a split-off energy of 396 meV. That doesn't count as a value, since without the coupling another level lies only 215 meV beyond them, and may be among those pairs.", "Without the coupling, the valence edge isn't a threefold level that lies clear of the other bands, so it gets no split-off energy."]}, "run_times": {"this_property": ["r²SCAN single point, 2 runs (12 atoms): 13 s (24 k-points) and 28 s (96 k-points) on 4 vCPUs (AMD EPYC).", "r²SCAN single point with band energies (12 atoms, 24 k-points, bands at 76 k-points): 16 s on 16 vCPUs (AMD EPYC).", "r²SCAN single point with band energies (12 atoms, 24 k-points, bands at 19 k-points): 21 s on 4 vCPUs (AMD EPYC).", "r²SCAN+SOC single point with band energies (12 atoms, 24 k-points, with a search for the band edges over many further k-points): 46 s on 16 vCPUs (AMD EPYC).", "Together these used 21 vCPU-minutes."]}}